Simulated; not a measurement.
{"material": "amorphous Hf₅₁Zr₂₅Al₁₄Ti₁₀ oxide", "family": "amorphous high-κ oxides", "design": {"base": "Hf", "second": "Zr", "second_percent": 25, "third": "Al", "third_percent": 14, "fourth": "Ti", "fourth_percent": 10, "nitrogen": 0}, "nominal_atomic_percent": {"Al": 4.78, "Hf": 17.41, "O": 65.87, "Ti": 3.41, "Zr": 8.53}, "method": "One cell of this glass, which learned potentials quenched from the melt and DFT then relaxed. One cell's values scatter about the glass's. Springs kept the hot anions from pairing. So fast a quench leaves more disorder than a real glass has, and the composition may really crystallise or unmix. VASP then calculated the cells in r²SCAN+rVV10 at one k-point, without spin. A cell counts as relaxed if no force is over 0.15 eV/Å. A learned potential proposes how the ions follow a strain or a field, and directions in which it slides are pinned. That can leave one cell's modulus a fifth too high. The moduli are Voigt's averages, an upper bound. Neighbours are counted within 1.32 times the cation's usual distance to its three nearest anions, and their means are over the cations. The mean bond length averages each kind of bond's median. The formation energy is from the elements' crystals and molecules, whose runs had their own cutoff and k-meshes, with no correction. The electrons' responses are plain r²SCAN's. The spectrum is of independent electrons on a finer mesh, with the empty bands raised by HSE06's shift. Tauc's line is fitted where α is 30,000 to 200,000 per cm, and no gap is given where it ends well below the cells' lowest transitions. The index is at 633 nm, from ε∞ in a finite field, with that spectrum's dispersion.", "check_against_measurements": {"summary": "Against measurements on dense films and bulk glasses of oxides and oxynitrides, this method's mean error, and its root-mean-square error in a change, were: density 1% low and 5% (45 cases); Young's modulus 18% low and 21% (29 cases); index 1% high and 3% (34 cases); dielectric constant κ 3% low and 37% (76 cases); Tauc gap 13% low and 23% (31 cases, and 1 with no value). Over amorphous materials of all sorts, they were 1% high and 2% for 50 bond lengths, and 1% high and 13% for 53 coordination numbers. No formation energy or thermal conductivity was compared.", "properties": {"density": {"bar": "met", "least_change_taken_as_resolved": "12%"}, "Young's modulus": {"bar": "missed, with an error in a change of 21% (23% among films), against a bar of 11% and 64% for predicting no change", "least_change_taken_as_resolved": "26%"}, "refractive index": {"bar": "missed, with an error in a change of 4.1% among films, against a bar of 3.5% and 19% for predicting no change", "least_change_taken_as_resolved": "7%"}, "dielectric constant κ": {"bar": "missed, with an error in a change of 37% (45% among films), against a bar of 15% and 90% for predicting no change", "least_change_taken_as_resolved": "57%"}, "Tauc gap": {"bar": "missed, with an error in a change of 23%, against a bar of 9% and 39% for predicting no change", "least_change_taken_as_resolved": "26%"}, "mean bond length": {"bar": "missed, with an error in a change of 2.7% among films, against a bar of 2% and 22% for predicting no change", "least_change_taken_as_resolved": "4%"}, "mean coordination number": {"bar": "missed, with an error in a change of 13% (15% among films), against a bar of 10% and 69% for predicting no change", "least_change_taken_as_resolved": "17%"}}}, "atoms_in_the_cell": {"Al": 4, "Hf": 18, "O": 66, "Ti": 3, "Zr": 9}, "density_g_per_cm3": 7.596, "youngs_modulus_gpa": 146.731, "mean_coordination": 6.235, "mean_bond_length_angstrom": 2.075, "formation_energy_ev_per_atom": -3.632, "bulk_modulus_gpa": 153.418, "shear_modulus_gpa": 54.726, "failures": [], "structure_from_the_learned_potential": {"cubic_cell_side_angstrom": 10.546, "positions_angstrom": {"Al": [[4.554, 7.886, 0.723], [2.803, 1.296, 6.886], [0.021, 6.751, 1.701], [7.035, 10.054, 1.033]], "Hf": [[3.8, 1.013, 2.374], [5.295, 10.323, 8.317], [2.66, 3.001, 9.82], [2.178, 7.032, 9.531], [7.305, 7.832, 9.547], [5.343, 9.451, 4.591], [5.032, 7.079, 7.06], [2.04, 10.434, 10.272], [7.408, 4.767, 5.105], [5.211, 4.9, 10.207], [5.661, 3.354, 7.375], [8.093, 7.699, 3.038], [9.542, 9.96, 8.743], [6.89, 2.063, 10.034], [10.135, 2.144, 0.393], [3.633, 3.299, 4.715], [8.894, 2.627, 7.525], [1.57, 8.498, 6.696]], "O": [[6.935, 0.153, 4.782], [8.811, 3.771, 0.7], [4.79, 3.052, 9.289], [5.089, 5.278, 8.066], [1.083, 3.559, 0.685], [6.045, 0.187, 10.177], [9.35, 0.708, 7.069], [3.443, 0.428, 8.518], [1.675, 7.735, 4.768], [10.138, 8.955, 6.71], [2.11, 1.971, 5.306], [3.593, 4.861, 3.337], [10.494, 10.514, 0.258], [5.507, 8.186, 8.762], [10.466, 1.542, 2.257], [3.98, 6.512, 10.314], [6.968, 6.432, 6.446], [2.225, 4.721, 5.583], [4.46, 7.411, 5.135], [10.071, 3.973, 8.631], [0.496, 6.431, 6.776], [5.263, 9.292, 6.573], [0.471, 4.062, 3.521], [3.378, 1.384, 0.443], [5.047, 2.195, 3.597], [7.939, 8.984, 7.876], [7.111, 5.926, 3.483], [5.315, 4.564, 5.348], [7.111, 5.809, 10.094], [2.325, 2.795, 7.783], [10.382, 3.145, 6.191], [8.486, 9.598, 2.38], [2.058, 10.39, 1.898], [3.164, 8.753, 10.528], [8.755, 6.364, 1.376], [6.167, 8.156, 3.405], [1.011, 8.972, 8.906], [3.844, 7.641, 2.349], [5.737, 0.122, 2.311], [0.555, 8.466, 1.818], [8.349, 8.345, 4.955], [3.58, 10.056, 3.848], [7.524, 3.605, 3.277], [2.535, 2.577, 2.96], [8.356, 9.33, 10.324], [1.52, 6.065, 2.43], [3.012, 7.42, 7.706], [4.37, 2.171, 6.368], [7.411, 3.115, 6.21], [5.686, 5.716, 1.605], [9.927, 6.925, 3.436], [9.212, 5.522, 5.439], [6.268, 3.469, 0.849], [6.401, 1.406, 7.982], [0.156, 10.211, 4.035], [0.392, 6.421, 10.497], [2.162, 5.034, 9.004], [8.849, 1.471, 9.368], [7.788, 1.26, 1.265], [6.262, 8.362, 0.785], [2.218, 10.24, 6.435], [3.497, 4.196, 0.769], [7.402, 3.608, 8.71], [8.933, 6.828, 8.647], [8.94, 1.559, 4.362], [1.119, 1.64, 9.611]], "Ti": [[7.342, 4.758, 1.766], [10.305, 10.182, 2.169], [2.183, 4.284, 2.07]], "Zr": [[7.057, 1.581, 3.251], [9.221, 5.294, 9.925], [4.989, 6.274, 3.52], [2.241, 8.615, 3.053], [0.402, 2.22, 4.252], [0.652, 5.83, 4.576], [1.198, 4.384, 7.298], [8.983, 10.271, 5.304], [8.938, 7.224, 6.654]]}}, "structure_relaxed_by_dft": {"cubic_cell_side_angstrom": 10.53, "positions_angstrom": {"Al": [[4.556, 7.885, 0.732], [2.804, 1.291, 6.873], [0.023, 6.749, 1.685], [7.035, 10.04, 1.037]], "Hf": [[3.781, 1.005, 2.376], [5.29, 10.303, 8.314], [2.675, 2.974, 9.796], [2.186, 7.021, 9.531], [7.294, 7.822, 9.548], [5.313, 9.441, 4.592], [5.013, 7.077, 7.054], [2.024, 10.41, 10.255], [7.396, 4.764, 5.091], [5.195, 4.897, 10.185], [5.654, 3.352, 7.355], [8.073, 7.691, 3.01], [9.525, 9.95, 8.738], [6.873, 2.056, 10.014], [10.12, 2.152, 0.378], [3.623, 3.296, 4.706], [8.887, 2.621, 7.511], [1.562, 8.473, 6.687]], "O": [[6.923, 0.141, 4.776], [8.787, 3.76, 0.701], [4.796, 3.04, 9.272], [5.083, 5.269, 8.056], [1.089, 3.546, 0.677], [6.031, 0.173, 10.171], [9.343, 0.707, 7.054], [3.438, 0.447, 8.517], [1.658, 7.721, 4.764], [10.118, 8.946, 6.721], [2.11, 1.956, 5.292], [3.591, 4.85, 3.322], [10.462, 10.512, 0.252], [5.494, 8.163, 8.77], [10.457, 1.548, 2.245], [3.976, 6.509, 10.321], [6.95, 6.426, 6.428], [2.225, 4.716, 5.574], [4.428, 7.41, 5.135], [10.064, 3.948, 8.638], [0.49, 6.422, 6.775], [5.265, 9.266, 6.576], [0.483, 4.068, 3.492], [3.373, 1.372, 0.447], [5.032, 2.18, 3.602], [7.907, 8.984, 7.878], [7.112, 5.919, 3.465], [5.308, 4.559, 5.344], [7.093, 5.793, 10.079], [2.325, 2.792, 7.766], [10.369, 3.153, 6.171], [8.474, 9.601, 2.377], [2.032, 10.375, 1.887], [3.178, 8.753, 10.512], [8.74, 6.383, 1.344], [6.16, 8.145, 3.428], [1.01, 8.949, 8.905], [3.849, 7.641, 2.353], [5.722, 0.112, 2.312], [0.551, 8.456, 1.78], [8.36, 8.324, 4.934], [3.551, 10.031, 3.833], [7.502, 3.594, 3.276], [2.528, 2.574, 2.953], [8.34, 9.33, 10.318], [1.536, 6.084, 2.414], [3.008, 7.402, 7.7], [4.366, 2.158, 6.358], [7.408, 3.114, 6.197], [5.674, 5.704, 1.607], [9.908, 6.91, 3.408], [9.198, 5.522, 5.418], [6.249, 3.465, 0.843], [6.398, 1.4, 7.974], [0.163, 10.183, 4.023], [0.4, 6.387, 10.478], [2.185, 5.024, 8.993], [8.83, 1.466, 9.347], [7.768, 1.262, 1.259], [6.273, 8.339, 0.814], [2.247, 10.207, 6.429], [3.499, 4.184, 0.763], [7.393, 3.602, 8.691], [8.917, 6.827, 8.64], [8.93, 1.556, 4.348], [1.117, 1.627, 9.579]], "Ti": [[7.316, 4.745, 1.765], [10.303, 10.178, 2.158], [2.182, 4.287, 2.055]], "Zr": [[7.042, 1.572, 3.252], [9.197, 5.287, 9.91], [4.979, 6.272, 3.524], [2.217, 8.59, 3.042], [0.402, 2.226, 4.236], [0.639, 5.821, 4.569], [1.2, 4.389, 7.301], [8.97, 10.249, 5.29], [8.915, 7.215, 6.647]]}}, "run_times": ["melt and quench on the learned potential PET-MAD-S 1.6 (with VASP's single points, to correct its pressure), 6 runs (97 to 102 atoms): 5,152 to 6,897 s each on 4 vCPUs (AMD EPYC).", "r²SCAN+rVV10 relaxation in VASP, 6 runs (97 to 102 atoms): 321 to 2,517 s each on 16 vCPUs (AMD EPYC, Intel Xeon).", "r²SCAN response to a field in VASP, 4 runs (97 to 102 atoms): 1,004 to 2,507 s each on 16 vCPUs (AMD EPYC, Intel Xeon).", "r²SCAN+rVV10 force constants in VASP, 4 runs (97 to 102 atoms): 583 to 911 s each on 16 vCPUs (AMD EPYC, Intel Xeon).", "r²SCAN+rVV10 elastic constants in VASP, 6 runs (97 to 102 atoms): 1,076 to 1,854 s each on 16 vCPUs (AMD EPYC, Intel Xeon).", "HSE06 levels in VASP, 4 runs (97 to 102 atoms): 274 to 349 s each on 16 vCPUs (AMD EPYC).", "r²SCAN optical spectrum in VASP, 4 runs (97 to 102 atoms): 564 to 1,272 s each on 16 vCPUs (AMD EPYC, Intel Xeon)."]}